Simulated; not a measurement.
{"material": "amorphous SiO₂/largely crystalline HfO₂ with an oxide layer of 50% B and 50% Ba, at 10.9×10¹⁴ cations/cm²", "family": "thinner and thicker dipole layers between amorphous silica and largely crystalline hafnia", "design": {"dopant": "B", "codopant": "Ba", "share": 50, "cations": 12}, "added_cations_1e14_per_cm2": {"B": 5.44, "Ba": 5.44}, "method": "Learned potentials made this structure. NEP89 quenched the two films, and PET-MAD relaxed them, and then, with every mass set to 25 u, melted the middle of the stack at 5000 K, held it at 3200 K for 4.5 ps, cooled it to 1400 K in 9 ps and then to 100 K, and relaxed it. r²SCAN at 500 eV (PAW, Γ point, dipole correction) then relaxed it for up to 12 steps, towards 0.12 eV/Å. Atoms tagged 0 stayed where the potentials put them, and those tagged 2 moved as one body. The undoped stacks' and crystalline oxides' values were calculated beforehand in the DFT code, with the same PAW files. A threshold shift is the vacuum step of a blank, which is the same stack with a layer of HfO₂, less this stack's. The blank's layer has as many cations as this one. What HSE06 adds to the blank is taken from a blank with eight. No cell was tested for whether bonds still join the silica to the hafnia.", "check_against_measurements": "At this dose the method failed its check. With La, Al and Y, mean shifts from the blank were 0.37 V off, where predicting no shift gives 0.29, though the three came out in the measured order. From the stack with no layer, which wasn't the check's zero, they were 0.20 V off. The measured values were interpolated or scaled from other doses, and the other elements and quantities are unchecked at this one. No measured shift was compared for B. No measured shift was compared for Ba.", "limits": "There is no silicon channel, gate metal or fixed charge, and the layer was put at the interface by hand. The potentials have no explicit long-range electrostatics. PET-MAD's energies favour large dipoles more than r²SCAN's do, so it probably exaggerates differences between layers. The slab's free faces can set its gap. The melt's height is fixed by an assumed volume for each oxide, which the added thickness mostly repeats.", "note": "This is one small glass. Its step scatters from glass to glass by 0.6 to 1.2 V, depending on the layer, so only the mean of many is a prediction. A state's shares are as the DFT code divides it among the atoms, and another division would give other shares.", "zero_of_the_shifts": "The blank only adds HfO₂ to HfO₂, which should shift nothing, yet its vacuum step lies 0.41 ± 0.05 V from that of the stack with no layer, for an unknown cause. So the zero of these shifts is unsure by about that much, and those from the blank were mostly more negative than the measured ones.", "threshold_shift_of_all_cells_V": {"mean": -1.171, "standard_error": 0.091, "cells": 126, "mean_from_the_stack_with_no_layer": -0.758}, "r2SCAN": {"vacuum_step_hafnia_less_silica_eV": -1.101, "slab_gap_eV": 3.809, "highest_filled_state_shares": {"Si": 0.04, "O": 0.94, "Hf": 0.0, "Ba": 0.02, "B": 0.0}, "lowest_empty_state_shares": {"Si": 0.0, "O": 0.4, "Hf": 0.6, "Ba": 0.0, "B": 0.0}, "threshold_shift_V": -0.828, "largest_force_left_eV_per_angstrom": 0.095, "dopants": {"B": {"effective_coordination_number": 3.07, "oxygen_bond_angstrom": 1.389, "share_of_its_oxygens_on_Si": 0.31, "share_of_its_oxygens_on_Hf": 0.38}, "Ba": {"effective_coordination_number": 5.23, "oxygen_bond_angstrom": 2.72, "share_of_its_oxygens_on_Si": 0.57, "share_of_its_oxygens_on_Hf": 0.37}}, "Si_O_Si_bridges": 40, "oxygens_on_one_Si": 16, "O_O_bonds": 0}, "structure_from_the_learned_potentials": {"cell_angstrom": [10.5, 10.5, 31.0], "elements": "Si Si O O Si O O Si O Si Si Si O O O O Si Si O O O O Si O O O O O Si O Si O O O O O Si O Si O Si O O O O O O O O O Si O Si Si Si Si O Si O O O O O Si Si O O O O O O Si O Hf O Hf O O O O O O O O O Hf O Hf Hf O O O O O O Hf Hf O Hf Hf O O O O O O Hf Hf O Hf Hf Hf O O Hf O Hf O O Hf O Hf O O Hf Hf O Hf O O O O O O Hf O O O O Hf O Hf O O O Ba O O O O B Ba O O B O B Ba Ba O B B O O B Ba O Ba O O O", "tags": "011000010001101000101101010110100101011010111000000101110001111011010101222121111121211212211212111121122221112122212222222212112221112211221111111111111111111111111111111", "positions_angstrom": [[4.136, 7.156, 6.636], [6.905, 1.369, 12.21], [6.029, 2.165, 13.394], [8.192, 3.64, 8.954], [0.783, 10.255, 6.288], [3.46, 0.611, 9.32], [5.888, 6.121, 8.854], [5.415, 6.028, 17.024], [10.328, 5.417, 8.232], [1.398, 2.364, 6.781], [1.23, 7.497, 6.207], [8.804, 5.161, 13.009], [1.337, 4.859, 12.581], [1.045, 3.868, 6.357], [9.974, 2.711, 10.572], [9.166, 0.664, 9.153], [3.33, 0.616, 7.712], [4.938, 7.411, 9.251], [6.35, 6.126, 15.627], [4.761, 0.127, 7.173], [0.416, 0.283, 17.976], [5.096, 4.516, 13.974], [5.347, 4.935, 7.832], [4.506, 2.738, 19.612], [4.253, 4.158, 8.741], [2.575, 2.842, 10.339], [7.31, 9.97, 7.389], [1.136, 6.453, 10.326], [1.97, 5.903, 11.574], [4.71, 5.647, 6.516], [8.513, 3.483, 10.526], [0.608, 2.029, 8.162], [0.932, 1.259, 5.652], [1.056, 0.762, 10.476], [3.703, 7.352, 8.194], [3.298, 5.334, 10.823], [5.804, 9.42, 7.457], [3.298, 0.71, 11.855], [5.962, 5.879, 14.081], [8.168, 1.87, 7.007], [10.452, 1.548, 9.553], [9.794, 10.191, 6.884], [7.375, 2.548, 11.158], [3.006, 2.36, 17.204], [3.884, 6.246, 16.569], [0.265, 6.257, 5.763], [1.03, 7.616, 7.836], [5.348, 8.243, 6.389], [2.071, 10.156, 7.306], [5.714, 8.797, 8.961], [7.937, 3.423, 7.38], [8.148, 0.47, 12.566], [8.584, 0.428, 7.631], [2.622, 1.238, 10.506], [3.809, 3.926, 10.305], [4.142, 7.738, 12.329], [6.418, 3.913, 7.204], [10.377, 4.962, 6.67], [2.784, 7.264, 5.779], [4.747, 7.495, 10.847], [4.313, 9.303, 12.65], [8.796, 4.834, 11.388], [9.134, 3.877, 13.887], [0.256, 6.779, 9.001], [3.711, 1.764, 18.553], [7.28, 5.772, 13.181], [2.973, 2.084, 7.083], [9.527, 7.64, 9.556], [0.846, 8.879, 5.436], [5.033, 7.051, 13.484], [8.918, 4.305, 6.425], [4.723, 3.15, 13.105], [3.555, 0.32, 25.5], [10.174, 7.317, 24.036], [6.041, 2.068, 23.736], [8.519, 5.616, 21.494], [6.038, 5.567, 23.743], [4.617, 8.953, 19.97], [1.162, 3.576, 18.126], [4.938, 5.527, 20.064], [1.917, 8.983, 19.783], [0.786, 2.046, 16.36], [0.789, 9.066, 23.744], [9.942, 7.262, 21.838], [0.787, 5.568, 23.749], [0.728, 7.31, 20.16], [2.458, 1.421, 19.56], [2.262, 2.068, 25.128], [5.964, 0.226, 20.109], [8.803, 3.816, 25.505], [8.764, 2.073, 23.54], [5.684, 0.422, 11.551], [10.138, 2.057, 20.057], [3.517, 2.075, 23.544], [7.421, 0.336, 21.628], [10.174, 3.818, 24.033], [3.363, 2.105, 21.456], [9.682, 6.489, 13.439], [0.615, 3.921, 20.054], [8.522, 2.1, 21.344], [6.039, 9.067, 23.741], [5.756, 7.303, 17.997], [7.375, 3.915, 21.369], [3.515, 9.066, 23.547], [3.552, 3.817, 25.502], [8.761, 5.567, 23.548], [2.26, 5.566, 25.133], [3.22, 9.032, 21.461], [2.116, 0.29, 21.686], [8.533, 9.108, 21.428], [2.26, 9.066, 25.131], [0.698, 0.231, 20.117], [8.803, 0.32, 25.495], [8.802, 7.318, 25.506], [7.51, 9.066, 25.129], [7.37, 7.354, 21.643], [10.178, 0.318, 24.028], [6.362, 3.816, 25.554], [3.512, 5.567, 23.546], [7.511, 2.068, 25.125], [3.552, 7.317, 25.501], [4.927, 0.318, 24.03], [6.364, 0.32, 25.554], [1.112, 3.816, 25.56], [3.394, 5.503, 21.405], [7.509, 5.566, 25.131], [9.882, 9.04, 19.917], [6.336, 3.95, 19.537], [1.114, 0.319, 25.554], [1.112, 7.32, 25.564], [6.361, 7.318, 25.557], [9.877, 3.92, 21.852], [9.917, 0.266, 21.85], [8.319, 3.982, 18.637], [4.924, 3.817, 24.029], [8.764, 9.064, 23.546], [2.063, 3.629, 21.395], [4.659, 7.292, 21.887], [0.79, 2.069, 23.741], [4.924, 7.315, 24.03], [4.531, 3.775, 21.984], [5.933, 7.344, 20.137], [9.128, 1.034, 16.559], [1.897, 5.623, 19.933], [9.805, 5.57, 19.796], [7.956, 3.301, 16.13], [7.038, 1.94, 19.742], [0.565, 7.204, 17.929], [7.166, 9.138, 19.743], [0.022, 6.311, 15.725], [8.634, 5.352, 18.759], [2.42, 4.954, 15.05], [4.731, 0.54, 18.31], [9.016, 6.002, 17.522], [4.479, 10.489, 12.005], [2.622, 7.186, 12.437], [10.388, 1.093, 16.999], [0.656, 2.407, 13.104], [8.454, 8.541, 11.506], [9.172, 8.18, 15.066], [9.746, 7.05, 14.752], [10.256, 6.5, 17.112], [4.718, 0.43, 21.729], [7.497, 5.918, 19.557], [1.637, 2.652, 17.28], [3.298, 8.582, 17.644], [3.272, 2.809, 13.655], [8.636, 9.104, 17.38], [2.149, 7.327, 21.683], [4.827, 3.406, 11.463], [5.82, 4.552, 17.616]]}, "structure_after_r2SCAN": {"cell_angstrom": [10.5, 10.5, 31.0], "elements": "Si Si O O Si O O Si O Si Si Si O O O O Si Si O O O O Si O O O O O Si O Si O O O O O Si O Si O Si O O O O O O O O O Si O Si Si Si Si O Si O O O O O Si Si O O O O O O Si O Hf O Hf O O O O O O O O O Hf O Hf Hf O O O O O O Hf Hf O Hf Hf O O O O O O Hf Hf O Hf Hf Hf O O Hf O Hf O O Hf O Hf O O Hf Hf O Hf O O O O O O Hf O O O O Hf O Hf O O O Ba O O O O B Ba O O B O B Ba Ba O B B O O B Ba O Ba O O O", "tags": "011000010001101000101101010110100101011010111000000101110001111011010101222121111121211212211212111121122221112122212222222212112221112211221111111111111111111111111111111", "positions_angstrom": [[4.136, 7.156, 6.636], [6.922, 1.376, 12.231], [6.034, 2.169, 13.394], [8.192, 3.64, 8.954], [0.783, 10.255, 6.288], [3.46, 0.611, 9.32], [5.888, 6.121, 8.854], [5.562, 6.328, 16.624], [10.328, 5.417, 8.232], [1.398, 2.364, 6.781], [1.23, 7.497, 6.207], [8.846, 5.328, 12.771], [1.29, 4.849, 12.522], [1.045, 3.868, 6.357], [9.985, 2.687, 10.566], [9.166, 0.664, 9.153], [3.33, 0.616, 7.712], [4.938, 7.411, 9.251], [6.578, 6.359, 15.298], [4.761, 0.127, 7.173], [0.519, 0.518, 17.48], [5.375, 4.577, 13.8], [5.347, 4.935, 7.832], [4.656, 3.013, 19.106], [4.253, 4.158, 8.741], [2.576, 2.872, 10.313], [7.31, 9.97, 7.389], [1.251, 6.381, 10.213], [1.965, 5.882, 11.54], [4.71, 5.647, 6.516], [8.533, 3.458, 10.499], [0.608, 2.029, 8.162], [0.932, 1.259, 5.652], [1.079, 0.759, 10.473], [3.703, 7.352, 8.194], [3.377, 5.306, 10.946], [5.804, 9.42, 7.457], [3.346, 0.824, 11.852], [6.092, 6.025, 13.805], [8.168, 1.87, 7.007], [10.467, 1.532, 9.551], [9.794, 10.191, 6.884], [7.405, 2.532, 11.164], [3.21, 2.644, 16.686], [4.052, 6.609, 16.146], [0.265, 6.257, 5.763], [1.03, 7.616, 7.836], [5.348, 8.243, 6.389], [2.071, 10.156, 7.306], [5.714, 8.797, 8.961], [7.937, 3.423, 7.38], [8.174, 0.541, 12.676], [8.584, 0.428, 7.631], [2.632, 1.274, 10.497], [3.831, 3.928, 10.304], [4.041, 7.791, 12.273], [6.418, 3.913, 7.204], [10.377, 4.962, 6.67], [2.784, 7.264, 5.779], [4.624, 7.571, 10.8], [4.171, 9.349, 12.658], [8.838, 4.864, 11.21], [9.049, 4.099, 13.753], [0.256, 6.779, 9.001], [3.925, 2.033, 18.019], [7.362, 6.083, 12.828], [2.973, 2.084, 7.083], [9.581, 7.646, 9.622], [0.846, 8.879, 5.436], [4.995, 7.094, 13.346], [8.918, 4.305, 6.425], [4.804, 3.226, 13.026], [3.703, 0.607, 24.953], [10.323, 7.605, 23.49], [6.189, 2.356, 23.19], [8.677, 5.919, 20.963], [6.187, 5.855, 23.197], [4.781, 9.28, 19.424], [1.342, 3.82, 17.599], [5.076, 5.839, 19.567], [2.083, 9.265, 19.243], [1.006, 2.226, 15.886], [0.938, 9.353, 23.197], [10.098, 7.541, 21.299], [0.935, 5.856, 23.203], [0.895, 7.594, 19.629], [2.68, 1.598, 18.984], [2.41, 2.356, 24.582], [6.143, 0.51, 19.596], [8.952, 4.104, 24.958], [8.912, 2.361, 22.994], [5.716, 0.369, 11.626], [10.297, 2.333, 19.511], [3.665, 2.362, 22.998], [7.573, 0.625, 21.103], [10.323, 4.105, 23.487], [3.517, 2.376, 20.918], [9.804, 6.626, 13.051], [0.751, 4.206, 19.524], [8.687, 2.383, 20.809], [6.188, 9.354, 23.194], [5.942, 7.619, 17.542], [7.549, 4.201, 20.868], [3.664, 9.353, 23.001], [3.701, 4.105, 24.956], [8.91, 5.854, 23.001], [2.409, 5.854, 24.586], [3.379, 9.329, 20.915], [2.256, 0.581, 21.158], [8.692, 9.388, 20.897], [2.409, 9.354, 24.585], [0.851, 0.492, 19.588], [8.952, 0.608, 24.948], [8.95, 7.605, 24.96], [7.658, 9.354, 24.582], [7.524, 7.652, 21.147], [10.326, 0.606, 23.481], [6.51, 4.104, 25.007], [3.66, 5.854, 23.0], [7.66, 2.356, 24.578], [3.7, 7.604, 24.955], [5.076, 0.606, 23.483], [6.513, 0.607, 25.008], [1.26, 4.104, 25.014], [3.53, 5.781, 20.868], [7.658, 5.854, 24.585], [10.044, 9.306, 19.389], [6.463, 4.244, 19.088], [1.263, 0.606, 25.008], [1.26, 7.607, 25.017], [6.51, 7.606, 25.01], [10.044, 4.203, 21.308], [10.062, 0.554, 21.304], [8.416, 4.301, 18.078], [5.072, 4.105, 23.482], [8.912, 9.351, 22.999], [2.216, 3.881, 20.834], [4.802, 7.608, 21.349], [0.938, 2.357, 23.194], [5.073, 7.603, 23.484], [4.7, 4.054, 21.427], [6.087, 7.652, 19.645], [9.314, 1.278, 15.967], [2.038, 5.883, 19.404], [9.943, 5.841, 19.258], [7.684, 3.291, 15.739], [7.204, 2.237, 19.215], [0.758, 7.477, 17.44], [7.338, 9.427, 19.228], [0.19, 6.583, 15.288], [8.75, 5.658, 18.237], [2.533, 5.145, 14.895], [5.012, 0.881, 17.721], [9.135, 6.396, 17.052], [4.462, 10.525, 12.026], [2.539, 7.203, 12.418], [10.542, 1.325, 16.487], [0.593, 2.46, 13.131], [8.553, 8.666, 11.612], [9.443, 8.478, 14.489], [9.947, 7.28, 14.298], [10.403, 6.796, 16.656], [4.872, 0.713, 21.193], [7.633, 6.216, 19.072], [1.83, 2.869, 16.799], [3.507, 8.982, 17.075], [3.348, 2.997, 13.585], [8.762, 9.351, 16.85], [2.309, 7.611, 21.134], [4.912, 3.361, 11.374], [5.855, 4.829, 17.202]]}, "run_times": ["melt and quench of 2 cells with the learned potential PET-MAD, 64 runs (171 atoms): 2,115 to 7,243 s each on 4 vCPUs (AMD EPYC, Intel Xeon).", "r²SCAN relaxation, 126 runs (171 atoms): 145 to 894 s each on 16 vCPUs (AMD EPYC, Intel Xeon).", "HSE06 single point, 4 runs (171 atoms): 556 to 896 s each on 16 vCPUs (AMD EPYC, Intel Xeon)."]}